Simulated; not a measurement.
{"formula": "Mg2NiRh2PdZn2", "space_group": "P-4m2", "property": "electric field gradients and quadrupole couplings", "method": {"name": "r²SCAN", "program": "our DFT code", "known_error": "In our tests on 74 crystals, 83 quadrupole couplings of various elements lay typically 10% from the measured ones, and within 25% four times in five, though small ones can be far off."}, "notes": ["The gradients are for atoms at rest. Vzz is the tensor's principal value of largest size. A coupling is the size of eQVzz/h, for the isotope's tabulated quadrupole moment Q (Stone, IAEA, INDC(NDS)-0833, 2021). A site's number counts its element's sites in the structure's order.", "The gradient at Pd is what is left of large parts that cancel. In our repeats of gradients over 0.3 × 10²¹ V/m² that passed our other checks, our DFT code's and VASP's sizes differed by over a quarter at 3 of 36 sites of Pd and 12 of 55 of Pt.", "The gradient at Ni is less sure than the known error says. In our repeats of gradients over 0.3 × 10²¹ V/m² that passed our other checks, our DFT code's and VASP's sizes differed by over a quarter at 17 of 48 sites of Ni and 12 of 44 of Ir, against 4% of all others."], "caution": "Some of these results are doubtful; see the notes after them.", "structure": {"cell": {"a": 4.259, "c": 6.046}, "sites": [["Mg", "2g", 0, 0.5, 0.2457], ["Ni", "1a", 0, 0, 0], ["Rh", "1b", 0.5, 0.5, 0], ["Rh", "1d", 0, 0, 0.5], ["Pd", "1c", 0.5, 0.5, 0.5], ["Zn", "2g", 0, 0.5, 0.758]], "relaxed_in": "r²SCAN", "starting_structure": "a calculated one from the Open Quantum Materials Database"}, "values": {"sites": {"Mg": {"Vzz_1e21_V_per_m2": -0.1, "asymmetry": 0.96, "isotope": "25Mg", "quadrupole_coupling_size_MHz": 0.493, "highest_NQR_line_MHz": 0.131}, "Ni": {"Vzz_1e21_V_per_m2": -0.29, "asymmetry": 0.0, "isotope": "61Ni", "quadrupole_coupling_size_MHz": 1.14, "highest_NQR_line_MHz": 0.568}, "Rh1": {"Vzz_1e21_V_per_m2": -0.53, "asymmetry": 0.0}, "Rh2": {"Vzz_1e21_V_per_m2": 0.9, "asymmetry": 0.0}, "Pd": {"Vzz_1e21_V_per_m2": 0.66, "asymmetry": 0.0, "isotope": "105Pd", "quadrupole_coupling_size_MHz": 10.5, "highest_NQR_line_MHz": 3.14}, "Zn": {"Vzz_1e21_V_per_m2": -0.31, "asymmetry": 0.86, "Vzz_axis": "at right angles to c", "isotope": "67Zn", "quadrupole_coupling_size_MHz": 0.908, "highest_NQR_line_MHz": 0.246}}}, "ground_state": {"method": "r²SCAN", "program": "our DFT code", "energy_above_hull_meV_per_atom": 35, "magnetic_order": "none"}, "notes_on_the_results": {"notes": ["At Mg, Ni, Rh1, Rh2 and Pd, a coarser mesh of k-points may change the gradient by up to a quarter, or by 0.04 × 10²¹ V/m² where it is small.", "Where the asymmetry is near 1, Vzz's sign and axis say little."]}, "run_times": {"this_property": ["Our DFT code, r²SCAN single point with electric field gradients (8 atoms, 3,528 k-points): 27 s on 16 vCPUs (AMD EPYC).", "Our DFT code, r²SCAN single point with electric field gradients (8 atoms, 1,694 k-points): 48 s on 4 vCPUs (AMD EPYC).", "Together these used 10 vCPU-minutes."]}}